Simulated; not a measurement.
{"formula": "Sc6CoRu", "space_group": "I4/mmm", "property": "relaxed structure and formation energy", "method": {"name": "r²SCAN", "program": "dft", "known_error": "On magnetic metals in our tests, it missed measured formation enthalpies by 0.08 eV per atom and volumes by 2% on average. Its competing phases and elements may have used any of our builds. Put on one zero, their energies agreed within 0.13 meV per atom in nine of ten, but about one magnetic run in fifty ended in another state."}, "notes": ["A learned potential took the relaxation's first steps, and DFT finished it. No distortion of lower symmetry was looked for, except any that an order of spins or orbitals brings, so the crystal may be unstable against one.", "The hull is built from a list of measured and predicted phases of these elements, in the same method. Most of those were relaxed by a learned potential and then loosely by DFT, which in a few left the potential's cell as it was.", "In our tests the cohesive energies of 22 transition metals missed by 0.4 eV per atom on average, and a compound carries its elements' errors in proportion.", "The states at the Fermi level are averaged over about 0.1 eV.", "A label such as Sc1 counts that element's sites, in the structure's order.", "The formation energy is relative to hcp Sc (ferromagnetic in r²SCAN, unlike the real metal; the moments lower that metal by about 40 meV per Sc atom), ferromagnetic fcc Co (lower in r²SCAN than its usual form) and hcp Ru.", "Our list of phases has no other structure of this formula, so none was compared.", "r²SCAN puts the magnetic metals Cr, Fe and Co too low in energy beside many of their compounds, so one that has been made can seem unstable, most of all where that element is among its competing phases. In our tests, the formation energies of CoSb, Co₂P, Zr₂Co, HfCo₂, FeGe, FeSi and Cr₃Si lay about 0.1 to 0.2 eV per atom above measured ones, but those of Pt's alloys with Cr or Fe (CrPt₃, FePt, FePt₃ and Fe₃Pt) lay about as far below.", "r²SCAN can give a metal moments that are too large, or that the real one lacks, and can choose the wrong order."], "values": {"formation_energy_eV_per_atom": -0.234, "energy_above_hull_meV_per_atom": 33, "cohesive_energy_eV_per_atom": 4.63, "band_gap_eV": 0.0, "states_at_fermi_level_per_eV_per_atom": 0.62, "unenhanced_sommerfeld_coefficient_mJ_per_K2_per_mol_of_atoms": 1.47, "density_g_per_cm3": 4.3, "volume_Å3_per_atom": 20.75, "magnetic_order": "ferromagnetic", "kind_of_order_is_decided_in_this_method": true, "net_moment_μB_per_formula_unit": 3.24, "dimensions_of_bonding": 3, "is_polar": false, "nearest_neighbours_Å": {"Sc–Co": 2.75, "Sc–Ru": 2.75, "Sc–Sc": 3.02}, "neighbours": {"Sc1": "12 Sc (4 at 3.24, 4 at 3.32 and 4 at 3.36 Å) [cuboctahedron]", "Sc2": "2 Co at 2.75 Å, 2 Ru at 2.75 Å and 9 Sc at 3.02 to 3.36 Å", "Co": "8 Sc at 2.75 Å [cube]", "Ru": "8 Sc at 2.75 Å [cube]"}, "shortest_distances_of_other_pairs_Å": {"Co–Ru": 3.24}, "lowest_mixture_of_other_formulas": [{"formula": "Sc11Ru4", "space_group": "Fm-3m", "share_of_atoms": 0.469, "formation_energy_eV_per_atom": -0.411, "structure_is_from": "the Materials Project"}, {"formula": "Sc", "share_of_atoms": 0.281}, {"formula": "ScCo", "space_group": "Pm-3m", "share_of_atoms": 0.25, "formation_energy_eV_per_atom": -0.295, "structure_is_from": "the Materials Project"}], "energy_above_that_mixture_meV_per_atom": 33}, "structure": {"cell": {"a": 4.588, "c": 15.771}, "sites": [["Sc", "4e", 0, 0, 0.2518], ["Sc", "8g", 0, 0.5, 0.0958], ["Co", "2a", 0, 0, 0], ["Ru", "2b", 0, 0, 0.5]], "relaxed_in": "r²SCAN", "before_relaxation": {"source": "a calculated one from the Alexandria database", "space_group": "I4/mmm", "cell": {"a": 4.541, "c": 15.964}, "sites": [["Sc", "4e", 0, 0, 0.2513], ["Sc", "8g", 0, 0.5, 0.0959], ["Co", "2a", 0, 0, 0], ["Ru", "2b", 0, 0, 0.5]]}}, "run_times": {"relaxation_and_ground_state": ["The learned potential PET-OMat, first guess at the structure, which DFT may not use (8 atoms): 9 s on 4 vCPUs (Intel Xeon).", "r²SCAN single point, 10 runs: from 8 s (8 atoms, 243 k-points, light settings) to 57 s (16 atoms, 128 k-points, spin-polarised, light settings) on 4 vCPUs (AMD EPYC), summing to 4.3 min.", "r²SCAN single point, 4 runs (16 atoms, spin-polarised): from 25 s (144 k-points, light settings) to 55 s (288 k-points) on 16 vCPUs (AMD EPYC), summing to 2.5 min.", "r²SCAN relaxation, 3 runs (spin-polarised): from 12 s (8 atoms, 243 k-points, 6 steps) to 57 s (16 atoms, 128 k-points, 8 steps) on 16 vCPUs (AMD EPYC), summing to 2.0 min.", "r²SCAN single point, 2 runs (16 atoms, 128 k-points, spin-polarised, light settings): 47 s to 1.8 min each on 16 vCPUs.", "r²SCAN single point with band energies (8 atoms, 512 k-points, bands at 128 k-points, spin-polarised): 16 s on 16 vCPUs (AMD EPYC).", "Together these used 2.2 vCPU-hours."]}}